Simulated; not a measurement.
{"formula": "TaNbPd6", "space_group": "Pmm2", "property": "optical response and colour of a metal", "method": {"name": "r²SCAN", "program": "dft", "known_error": "In our tests on 21 metals, its reflectance near 633 nm missed the measured one by 4 percentage points in the median, but by 19 to 28 in copper, TiN and AuAl₂, and in an earlier test by 38 in VN."}, "notes": ["The spectrum is that of independent particles, without local fields or spin–orbit coupling. The free electrons' damping isn't calculated, but taken as 0.1 eV. The transitions between bands are smeared by 0.1 eV, and their lifetimes, which would smooth peaks and dips, are left out.", "A reflectance is a flat surface's at normal incidence, and the colour is that of its mirror reflection in daylight. They and ε are means over polarisations. The film is free-standing and has that mean ε, and the sunlight is AM1.5G. The sphere is far smaller than the wavelength, and a value for a range is a mean over photon energy.", "The lowest plasmon is taken as the first energy at which ε₁ rises through zero with an ε₂ under 2, or under 5 if that zero is sharp. The strongest peak of energy loss can lie far higher. Over 8 eV ε₁ often grazes zero, so the plasmon can be many eV wide, and another zero could have counted. Its energy hasn't been tested against measurement."], "structure": {"cell": {"a": 4.566, "b": 5.492, "c": 4.867}, "sites": [["Ta", "1a", 0, 0, 0], ["Nb", "1d", 0.5, 0.5, 0.3101], ["Pd", "1b", 0, 0.5, 0.9959], ["Pd", "1c", 0.5, 0, 0.3129], ["Pd", "2g", 0, 0.2494, 0.4917], ["Pd", "2h", 0.5, 0.2497, 0.8182]], "relaxed_in": "r²SCAN", "starting_structure": "a calculated one from the Open Quantum Materials Database"}, "values": {"unscreened_plasma_energy_of_free_electrons_eV": 3.84, "least_unscreened_plasma_energy_over_polarisations_eV": 3.16, "polarisation_of_plasmon_and_onset": "along b", "lowest_plasmon_eV": 9.57, "interband_onset_eV": null, "reflectance_percent": {"450 nm": 56, "550 nm": 54, "633 nm": 57, "650 nm": 57}, "permittivity_at_633_nm": {"ε1": 9.9, "ε2": 31}, "interband_ε2": {"0.5 eV": 38, "0.75 eV": 25, "1 eV": 23, "1.25 eV": 24, "1.5 eV": 24, "2 eV": 30, "3 eV": 26, "5 eV": 8.9}, "colour_CIELAB": {"L*": 79, "a*": 1, "b*": -1, "C*": 1}, "sunlight_absorbed_by_an_opaque_piece_percent": 44, "daylight_through_a_10_nm_film_percent": 15, "width_of_hyperbolic_range_eV": 0.0, "absorption_of_a_small_sphere_in_water_um2_per_um3": {"400 to 700 nm": 8.4, "700 to 1350 nm": 3.5}, "mean_interband_ε2_from_800_to_2500_nm": 25}, "ground_state": {"method": "r²SCAN", "program": "dft", "energy_above_hull_meV_per_atom": 6, "magnetic_order": "none"}, "notes_on_the_results": {"notes": ["The free electrons' plasma energy is 3.84 eV (4.1 along a, 4.2 along b and 3.2 along c). The plasmon is given for light polarised along b, where the crystal conducts best. That polarisation's ε₁ first rises through zero at 0.74 eV, but with an ε₂ of 30 that is too damped to count as a plasmon. The lowest zero that is sharp, or has little loss, is the plasmon at 9.57 eV.", "Up to 8 eV, the mean ε₂ of the transitions between bands has a local peak of 32 at 1.9 eV. For light polarised along b, the ε₂ of the transitions between bands is already over 1 at 0.3 eV, the lowest energy that is looked at, so no onset is given. A clear window, in which it stays under 1 just above the plasmon, is looked for only where the plasmon lies under 5 eV.", "At 633 nm, depending on the polarisation, it reflects 56% along a, 55% along b and 60% along c, a contrast of 5 points.", "The absorption of a small sphere of it in water has no strong, clear peak between 0.5 and 5 eV, but rises to 52 μm² per μm³ by 5 eV. The sphere's plasmon needs ε₁ near −3.5 and a small ε₂.", "From 0.74 eV to 0.84 eV, ε₁ is negative for one polarisation and positive for another, and that is the widest of several such stretches. But to count as hyperbolic it has to be larger in size than ε₂ in both, and no such range is 0.05 eV wide. Within that stretch it comes nearest at 0.78 eV, where ε is −4.3 + 29i along a, 3.8 + 31i along b and 0.58 + 24i along c."]}, "run_times": {"this_property": ["r²SCAN single point with independent-particle optics (8 atoms, 490 k-points, 245-point k-mesh for the optics, 146 bands, k·p interpolation between the k-points): 2.2 min on 4 vCPUs (AMD EPYC)."]}}